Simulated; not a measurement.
{"formula": "(H3O)Ag(HSO4)2", "space_group": "P2_1/c", "property": "band gap under pressure", "method": {"name": "r²SCAN+rVV10, from cells of slightly less and more volume with the shape and atoms relaxed, at 0 K", "program": "dft", "known_error": "In our tests of r²SCAN on nine mostly stiff crystals without moments, the gap's dE/d ln V was on average 1.0 eV from the measured one and its dE/dP 7 meV per GPa, though a soft crystal's error per GPa can be many times that."}, "notes": ["The remaining notes are on the crystal's structure and ground state.", "r²SCAN+rVV10 puts Cu's and Ag's filled d levels too high, so such a compound's gap is typically 0.8 to 1.5 eV too narrow, and can close."], "structure": {"cell": {"a": 6.819, "b": 12.979, "c": 8.057, "beta": 104.53}, "sites": [["Ag", "4e", 0.1003, 0.0354, 0.2765], ["H", "4e", 0.1542, 0.7207, 0.9618], ["H", "4e", 0.3217, 0.224, 0.5356], ["H", "4e", 0.359, 0.572, 0.4801], ["H", "4e", 0.4463, 0.2037, 0.2021], ["H", "4e", 0.4728, 0.1696, 0.71], ["S", "4e", 0.0033, 0.6948, 0.6217], ["S", "4e", 0.3941, 0.5229, 0.2326], ["O", "4e", 0.0863, 0.1147, -0.0012], ["O", "4e", 0.0854, 0.6541, 0.795], ["O", "4e", 0.1398, 0.2194, 0.381], ["O", "4e", 0.1934, 0.7406, 0.5741], ["O", "4e", 0.2358, 0.0063, 0.5856], ["O", "4e", 0.2803, 0.5752, 0.357], ["O", "4e", 0.45, 0.2317, 0.633], ["O", "4e", 0.4621, 0.0987, 0.3022], ["O", "4e", 0.503, 0.0676, 0.8246]], "relaxed_in": "r²SCAN+rVV10", "starting_structure": "a calculated one from the Materials Project"}, "values": {"gap_slope_with_pressure_meV_per_GPa": 45.0, "gap_slope_with_log_volume_eV": -1.4, "least_direct_gap_slope_with_log_volume_eV": -1.35, "hydrostatic_bulk_modulus_GPa": 31.0}, "ground_state": {"method": "r²SCAN+rVV10", "program": "dft", "energy_above_hull_meV_per_atom": 1, "band_gap_eV": 4.05, "magnetic_order": "none"}, "notes_on_the_results": {"notes": ["With 2% less and more volume (steps of 0.02 in ln V), and the shape and atoms relaxed, the pressure changes by +0.67 and −0.57 GPa, which is a bulk modulus of 31.0 GPa. Each 1% of volume changes a by 0.58%, b by 0.14% and c by 0.37%, and the angles too.", "The r²SCAN+rVV10 gap changes by +29 meV when squeezed and by −27 meV when stretched, so dE/d ln V is −1.40 eV and dE/dP is 45.0 meV per GPa.", "The least direct gap changes by +28 meV when squeezed and by −26 meV when stretched, so its dE/d ln V is −1.35 eV and its dE/dP is 43.5 meV per GPa."]}, "run_times": {"this_property": ["r²SCAN+rVV10 relaxation in a fixed cell, 9 runs (68 atoms, 60 k-points): from 24 s (1 step) to 1.7 min (8 steps) on 16 vCPUs, summing to 9.2 min.", "r²SCAN+rVV10 single point with band energies, 3 runs (68 atoms, 20 k-points): from 20 s to 23 s (both of those: bands at 30 k-points) on 16 vCPUs, summing to 65 s.", "Together these used 2.7 vCPU-hours."]}}